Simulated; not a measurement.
{"formula": "Y2VO5", "space_group": "C2/c", "property": "vacancy", "of": {"defect": "O vacancy", "site": ["O", "8f", 0.194, 0.1595, 0.6675], "charge": 0}, "method": {"name": "r²SCAN+U (U = 1 eV on V) supercell, relaxed in a fixed cell", "program": "dft"}, "notes": ["It is in a ferromagnetic supercell of 96 atoms that repeats every 10.3 Å.", "With a U, the energy of elemental O has a shift that is fitted to measured formation enthalpies.", "In the compound the chemical potential of O is at most its element's, and wherever it is lower, the vacancy costs less by as much.", "Only the neutral defect was calculated, though in a crystal with a gap a charged one may cost less.", "An element's sites are numbered in the order in which the structure lists them.", "The remaining notes are on the crystal's structure and ground state.", "r²SCAN+U can choose the wrong magnetic order, or give one to a crystal that really has none.", "A U can give moments to a compound with one d electron that really has none, as it does the metal SrVO₃, and VO₂, whose ions really pair."], "caution": "The crystal's structure or ground state is in some doubt; see the notes after the results.", "values": {"formation_energy_with_its_atom_put_in_its_element_eV": 5.24, "element_as": "O₂'s fitted energy", "change_of_net_moment_muB": 2.0}, "structure": {"cell": {"a": 15.083, "b": 6.828, "c": 10.261, "beta": 121.76}, "sites": [["Y", "8f", 0.0326, 0.2396, 0.4558], ["Y", "8f", 0.1339, 0.1418, 0.8328], ["V", "8f", 0.1856, 0.4037, 0.3102], ["O", "8f", 0.0202, 0.1036, 0.903], ["O", "8f", 0.0781, 0.515, 0.1473], ["O", "8f", 0.1115, 0.191, 0.3084], ["O", "8f", 0.194, 0.1595, 0.6675], ["O", "8f", 0.2064, 0.4299, 0.9577]], "relaxed_in": "r²SCAN+U (U = 1 eV on V)", "starting_structure": "a calculated one from the Materials Project"}, "ground_state": {"method": "r²SCAN+U", "program": "dft", "energy_above_hull_meV_per_atom": 68, "magnetic_order": "ferromagnetic", "kind_of_order_is_decided_in_this_method": false}, "notes_on_the_results": {"notes": ["Of the sites that DFT relaxed, the cheapest is O4.", "Relaxing moves the nearest atom, V, by 0.25 Å inwards. The distances that shorten by 0.4 Å or more, to under 3.6 Å, are 1 O–Y from 2.85 to 2.34 Å, 1 O–V from 4.28 to 2.04 Å, 1 O–O from 4.62 to 3.15 Å, 1 O–O from 5.46 to 3.30 Å, 1 O–O from 4.60 to 3.43 Å and 1 O–O from 4.27 to 3.53 Å. One further O atom moves by 2.0 Å.", "The crystal's gap in r²SCAN+U is 1.17 eV, and the vacancy leaves no level deep in it, and no free electrons or holes. Its filled levels lie in the valence band or near it, so any electrons that it frees lie that low, which doesn't rule out a deep donor.", "Taken as a simple anion's, the vacancy frees two electrons. A U can hold them on single atoms, so relaxations were started with them on chosen atoms, and with none chosen. In the lowest, they go mainly to 1 V at 1.8 Å and 1 V at 3.4 Å from the empty site. The moment within those atoms' spheres is 1.3 to 1.4 μB, against 0.7 in the crystal. Every start ended in that state. Other placements may be lower.", "A learned potential (PET-OMat) gave DFT its first guesses, and found no other low minimum by pushing the atoms around this vacancy. Also relaxed: O2, at the same energy (its largest move is O's 0.88 Å and its shortest new contact is O–V at 2.14 Å); O5, 0.37 eV higher (its largest move is O's 0.28 Å). Further sites were relaxed only with that potential, which puts O3 and O1 higher, though it can misrank them.", "The remaining notes are on the crystal's structure and ground state.", "The magnetic order is undecided, since the lowest states are too close to rank with confidence.", "The gap depends on the order: in r²SCAN+U and on the same k-points, another state, with opposed spins and no net moment, has a gap that is 0.10 eV wider."]}, "run_times": {"this_property": ["The learned potential PET-OMat, relaxations of a supercell with a vacancy (95 atoms, 5 defect positions): 2.9 min on 16 vCPUs (Intel Xeon).", "r²SCAN+U relaxation in a fixed cell, 3 runs (95 atoms, 6 k-points, spin-polarised): from 11 s (9 steps) to 16 s (12 steps) on one H100 GPU, summing to 40 s.", "r²SCAN+U relaxation in a fixed cell, 12 runs (6 k-points, spin-polarised): from 2.1 min (96 atoms, 6 steps) to 15 min (95 atoms, 12 steps) on 16 vCPUs, summing to 89 min.", "r²SCAN+U single point, 2 runs (32 atoms, spin-polarised): 20 s (18 k-points) and 45 s (36 k-points) on 4 vCPUs (Intel Xeon 6975P-C).", "r²SCAN+U single point, 2 runs (95 atoms, 12 k-points, spin-polarised): 82 to 97 s each on 16 vCPUs (AMD EPYC).", "Together these used 25 vCPU-hours and 40 s of an H100.", "Its runs, timed or not, include those on the perfect crystal, but not any shared ones behind its element's energy."]}}